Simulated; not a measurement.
{"formula": "Ni2CoSe6", "space_group": "C2/m", "property": "magnetic ground state among collinear orders", "method": {"name": "r²SCAN+rVV10", "program": "dft", "known_error": "On metals of V to Ni other than oxides and halides in our tests, it told rightly whether a magnet has a net moment or is an antiferromagnet in 82 of 96, made strong magnets' net moments 14% too large on average, and gave moments to 13 of 22 that have no magnetic order. Its competing phases and elements may have used any of our builds. Put on one zero, their energies agreed within 0.13 meV per atom in nine of ten, but about one magnetic run in fifty ended in another state."}, "structure": {"cell": {"a": 10.697, "b": 3.569, "c": 10.618, "beta": 121.68}, "sites": [["Ni", "4i", 0.3332, 0, 0.6672], ["Co", "2a", 0, 0, 0], ["Se", "4i", 0.1061, 0, 0.4385], ["Se", "4i", 0.2266, 0, 0.2249], ["Se", "4i", 0.44, 0, 0.1054]], "relaxed_in": "r²SCAN+rVV10", "starting_structure": "a calculated one from the Alexandria database"}, "values": {"magnetic_order": "none", "kind_of_order_is_decided_in_this_method": true, "net_moment_μB_per_formula_unit": 0.0}, "ground_state": {"method": "r²SCAN+rVV10", "program": "dft", "energy_above_hull_meV_per_atom": 34}, "notes_on_the_results": {"notes": ["No lower state came from starting with parallel or opposed spins."]}}